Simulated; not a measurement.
{"material": "amorphous SiO₂/largely crystalline HfO₂ with an oxide layer of 50% Ge and 50% V, at 3.6×10¹⁴ cations/cm²", "family": "thinner and thicker dipole layers between amorphous silica and largely crystalline hafnia", "design": {"dopant": "V", "codopant": "Ge", "share": 50, "cations": 4}, "added_cations_1e14_per_cm2": {"Ge": 1.81, "V": 1.81}, "method": "Learned potentials made this structure. NEP89 quenched the two films, and PET-MAD relaxed them, and then, with every mass set to 25 u, melted the middle of the stack at 5000 K, held it at 3200 K for 4.5 ps, cooled it to 1400 K in 9 ps and then to 100 K, and relaxed it. r²SCAN at 500 eV (PAW, Γ point, dipole correction) then relaxed it for up to 12 steps, towards 0.12 eV/Å. Atoms tagged 0 stayed where the potentials put them, and those tagged 2 moved as one body. The undoped stacks' and crystalline oxides' values were calculated beforehand in the DFT code, with the same PAW files. A threshold shift is the vacuum step of a blank, which is the same stack with a layer of HfO₂, less this stack's. The blank's layer has as many cations as this one. What HSE06 adds to the blank is taken from a blank with eight. No cell was tested for whether bonds still join the silica to the hafnia.", "check_against_measurements": "At this dose the method failed its check. With La, Al and Y, mean shifts from the blank were 0.165 V off, where predicting no shift gives 0.166, though the three came out in the measured order. From the stack with no layer, which wasn't the check's zero, they were 0.05 V off. The measured values were interpolated or scaled from other doses, and the other elements and quantities are unchecked at this one. No measured shift was compared for Ge. No measured shift was compared for V.", "limits": "There is no silicon channel, gate metal or fixed charge, and the layer was put at the interface by hand. The potentials have no explicit long-range electrostatics. PET-MAD's energies favour large dipoles more than r²SCAN's do, so it probably exaggerates differences between layers. The slab's free faces can set its gap. The melt's height is fixed by an assumed volume for each oxide, which the added thickness mostly repeats.", "note": "This is one small glass. Its step scatters from glass to glass by 0.6 to 1.2 V, depending on the layer, so only the mean of many is a prediction. A state's shares are as the DFT code divides it among the atoms, and another division would give other shares.", "zero_of_the_shifts": "The blank only adds HfO₂ to HfO₂, which should shift nothing, yet its vacuum step lies 0.21 ± 0.05 V from that of the stack with no layer, for an unknown cause. So the zero of these shifts is unsure by about that much, and those from the blank were mostly more negative than the measured ones. This layer's mean shift is negative from the blank and positive from the stack with no layer, so the calculation doesn't show which way it moves a threshold.", "threshold_shift_of_all_cells_V": {"mean": -0.14, "standard_error": 0.072, "cells": 121, "mean_from_the_stack_with_no_layer": 0.063}, "r2SCAN": {"vacuum_step_hafnia_less_silica_eV": -0.689, "slab_gap_eV": 1.51, "highest_filled_state_shares": {"O": 0.94, "Si": 0.0, "Hf": 0.06, "V": 0.0, "Ge": 0.0}, "lowest_empty_state_shares": {"O": 0.27, "Si": 0.02, "Hf": 0.0, "V": 0.71, "Ge": 0.0}, "threshold_shift_V": -0.773, "largest_force_left_eV_per_angstrom": 0.049, "dopants": {"Ge": {"effective_coordination_number": 4.31, "oxygen_bond_angstrom": 1.792, "share_of_its_oxygens_on_Si": 0.33, "share_of_its_oxygens_on_Hf": 0.67}, "V": {"effective_coordination_number": 3.1, "oxygen_bond_angstrom": 1.678, "share_of_its_oxygens_on_Si": 0.43, "share_of_its_oxygens_on_Hf": 0.29}}, "Si_O_Si_bridges": 44, "oxygens_on_one_Si": 8, "O_O_bonds": 0}, "structure_from_the_learned_potentials": {"cell_angstrom": [10.5, 10.5, 28.0], "elements": "O Si O Si O O Si Si O Si O Si O O O O Si O O O O Si Si O O O Si O O O O O Si O O O O Si O O O O Si O O Si Si Si O O O Si O O Si O O O O O O Si Si O O O O O Si Si Si Si O O O O O Hf O Hf O Hf O O O O Hf O O O Hf O O O Hf Hf O O O O O Hf O O O Hf O O O O O Hf Hf Hf Hf Hf Hf O O Hf O O O O Hf Hf O Hf O O Hf O Hf O O O O Hf Hf Hf O O O O O O V O V O O O O Ge Ge O O", "tags": "1100011110000011101010000110011010101000100101000000110010011111111111001212111211112212122112111112212212221221121221222122121222221111221212111111111111111", "positions_angstrom": [[2.557, 10.453, 13.425], [6.933, 1.179, 10.592], [5.775, 4.204, 5.518], [0.482, 7.724, 6.161], [7.397, 4.171, 7.528], [2.512, 3.745, 9.976], [5.833, 9.273, 11.608], [3.586, 7.364, 11.829], [5.757, 0.436, 11.494], [7.151, 4.893, 6.081], [1.87, 5.605, 8.396], [2.647, 4.184, 8.407], [4.549, 8.046, 6.419], [10.038, 4.964, 7.393], [6.776, 2.494, 9.62], [6.877, 5.667, 10.517], [5.731, 6.684, 9.964], [0.224, 9.252, 5.617], [5.942, 8.344, 10.167], [6.677, 8.81, 7.532], [7.113, 8.94, 12.503], [1.114, 0.074, 6.069], [10.056, 5.0, 5.761], [2.691, 8.866, 8.322], [0.391, 0.531, 7.438], [1.447, 4.729, 12.318], [1.636, 3.389, 11.286], [0.072, 7.45, 7.737], [1.223, 1.496, 5.288], [10.251, 6.152, 9.92], [0.289, 0.611, 12.109], [8.544, 4.627, 5.257], [2.0, 8.986, 9.828], [0.797, 4.043, 5.281], [0.052, 3.042, 11.145], [3.434, 2.932, 5.572], [7.08, 10.47, 9.543], [5.918, 7.465, 7.05], [4.088, 4.281, 7.671], [10.306, 6.548, 5.279], [4.078, 4.317, 13.113], [8.363, 1.619, 7.623], [0.286, 5.98, 8.417], [9.962, 7.464, 11.989], [2.669, 10.062, 6.123], [7.152, 5.038, 11.988], [9.507, 0.617, 8.245], [7.537, 9.067, 8.878], [5.611, 6.534, 8.342], [2.092, 7.518, 6.109], [8.942, 9.605, 8.35], [4.738, 3.371, 6.475], [8.272, 1.47, 11.477], [10.027, 1.139, 9.646], [7.131, 2.637, 8.012], [1.788, 3.089, 7.535], [8.77, 4.971, 12.168], [5.706, 2.26, 7.245], [6.842, 6.506, 6.113], [6.485, 3.599, 12.448], [2.384, 10.343, 10.653], [9.854, 1.552, 11.166], [5.608, 4.394, 13.645], [4.465, 6.328, 10.905], [2.379, 2.147, 11.976], [2.436, 7.754, 10.774], [4.463, 8.67, 12.221], [0.379, 8.83, 9.912], [1.939, 0.572, 12.063], [9.81, 7.703, 10.36], [1.808, 2.898, 5.897], [3.081, 8.616, 6.757], [8.524, 0.873, 14.041], [1.995, 9.017, 22.739], [9.299, 2.598, 18.498], [5.495, 9.015, 22.735], [3.762, 5.592, 17.021], [0.346, 6.684, 18.662], [10.37, 10.492, 17.013], [3.746, 2.618, 22.301], [6.95, 3.209, 17.803], [5.522, 4.525, 17.167], [7.994, 0.654, 16.76], [1.639, 2.46, 17.921], [3.748, 4.087, 20.91], [7.247, 4.086, 20.919], [7.547, 9.7, 14.298], [2.004, 6.574, 22.684], [1.874, 7.858, 18.594], [0.245, 4.09, 20.923], [7.244, 2.613, 22.306], [8.951, 0.082, 19.134], [5.469, 0.56, 18.698], [8.994, 6.573, 22.691], [3.69, 7.02, 18.502], [3.516, 1.42, 18.45], [4.048, 3.187, 17.731], [9.351, 7.939, 18.154], [2.079, 5.31, 19.054], [1.999, 3.766, 22.731], [7.249, 1.361, 20.72], [5.245, 9.465, 17.109], [3.753, 6.616, 20.725], [0.237, 1.364, 20.725], [10.298, 5.955, 14.089], [5.498, 5.205, 21.207], [0.243, 9.336, 20.925], [7.248, 6.614, 20.728], [7.198, 8.832, 17.571], [3.744, 9.336, 20.918], [8.993, 3.765, 22.739], [8.828, 4.304, 17.411], [2.17, 4.325, 17.212], [3.746, 7.867, 22.312], [0.267, 1.138, 18.643], [0.245, 7.869, 22.319], [8.995, 5.206, 21.215], [2.013, 0.214, 19.147], [5.496, 1.322, 22.671], [7.245, 7.866, 22.315], [3.744, 1.361, 20.719], [3.941, 8.135, 16.838], [7.247, 9.333, 20.921], [5.496, 6.572, 22.685], [9.606, 1.416, 15.522], [0.244, 2.618, 22.309], [9.234, 3.284, 15.758], [5.496, 10.449, 21.202], [0.247, 6.616, 20.733], [8.993, 9.017, 22.743], [1.994, 10.453, 21.208], [5.492, 3.764, 22.732], [7.182, 7.028, 18.643], [2.049, 4.597, 15.182], [7.302, 5.733, 17.065], [8.887, 8.87, 15.45], [1.993, 1.326, 22.676], [8.993, 10.453, 21.209], [7.456, 1.443, 18.536], [1.998, 5.206, 21.209], [5.884, 9.798, 15.262], [8.991, 1.323, 22.682], [8.925, 5.539, 19.142], [5.566, 5.542, 19.021], [0.24, 5.187, 17.249], [6.356, 5.836, 13.186], [2.742, 0.857, 15.023], [2.928, 6.778, 13.191], [10.245, 5.802, 12.542], [3.61, 2.115, 14.669], [5.393, 8.098, 18.9], [5.729, 4.133, 15.199], [3.542, 0.389, 16.692], [2.67, 5.117, 13.706], [8.879, 9.381, 17.165], [8.302, 7.917, 9.842], [1.141, 1.447, 15.175]]}, "structure_after_r2SCAN": {"cell_angstrom": [10.5, 10.5, 28.0], "elements": "O Si O Si O O Si Si O Si O Si O O O O Si O O O O Si Si O O O Si O O O O O Si O O O O Si O O O O Si O O Si Si Si O O O Si O O Si O O O O O O Si Si O O O O O Si Si Si Si O O O O O Hf O Hf O Hf O O O O Hf O O O Hf O O O Hf Hf O O O O O Hf O O O Hf O O O O O Hf Hf Hf Hf Hf Hf O O Hf O O O O Hf Hf O Hf O O Hf O Hf O O O O Hf Hf Hf O O O O O O V O V O O O O Ge Ge O O", "tags": "1100011110000011101010000110011010101000100101000000110010011111111111001212111211112212122112111112212212221221121221222122121222221111221212111111111111111", "positions_angstrom": [[2.548, 10.464, 13.385], [6.93, 1.197, 10.579], [5.775, 4.204, 5.518], [0.482, 7.724, 6.161], [7.397, 4.171, 7.528], [2.514, 3.745, 9.966], [5.841, 9.305, 11.576], [3.594, 7.398, 11.82], [5.738, 0.465, 11.46], [7.151, 4.893, 6.081], [1.87, 5.605, 8.396], [2.647, 4.184, 8.407], [4.549, 8.046, 6.419], [10.038, 4.964, 7.393], [6.768, 2.508, 9.609], [6.888, 5.698, 10.512], [5.735, 6.703, 9.96], [0.224, 9.252, 5.617], [5.952, 8.365, 10.138], [6.677, 8.81, 7.532], [7.142, 8.978, 12.439], [1.114, 0.074, 6.069], [10.056, 5.0, 5.761], [2.691, 8.866, 8.322], [0.391, 0.531, 7.438], [1.466, 4.771, 12.277], [1.63, 3.412, 11.275], [0.072, 7.45, 7.737], [1.223, 1.496, 5.288], [10.251, 6.164, 9.917], [0.285, 0.625, 12.073], [8.544, 4.627, 5.257], [2.001, 9.008, 9.823], [0.797, 4.043, 5.281], [0.043, 3.075, 11.146], [3.434, 2.932, 5.572], [7.1, 10.482, 9.541], [5.918, 7.465, 7.05], [4.088, 4.281, 7.671], [10.306, 6.548, 5.279], [4.094, 4.34, 13.019], [8.363, 1.619, 7.623], [0.286, 5.98, 8.417], [9.991, 7.514, 11.97], [2.669, 10.062, 6.123], [7.174, 5.089, 11.987], [9.507, 0.617, 8.245], [7.537, 9.067, 8.878], [5.611, 6.534, 8.342], [2.092, 7.518, 6.109], [8.942, 9.605, 8.35], [4.738, 3.371, 6.475], [8.269, 1.501, 11.451], [10.029, 1.174, 9.629], [7.131, 2.637, 8.012], [1.788, 3.089, 7.535], [8.788, 5.049, 12.194], [5.706, 2.26, 7.245], [6.842, 6.506, 6.113], [6.525, 3.635, 12.416], [2.385, 10.377, 10.622], [9.848, 1.581, 11.151], [5.612, 4.41, 13.592], [4.459, 6.363, 10.887], [2.368, 2.17, 11.963], [2.424, 7.785, 10.787], [4.478, 8.7, 12.191], [0.382, 8.85, 9.886], [1.932, 0.595, 12.035], [9.82, 7.724, 10.342], [1.808, 2.898, 5.897], [3.081, 8.616, 6.757], [8.554, 0.903, 13.964], [1.996, 9.093, 22.634], [9.308, 2.652, 18.347], [5.496, 9.091, 22.63], [3.758, 5.653, 16.914], [0.338, 6.746, 18.557], [10.364, 10.549, 16.914], [3.747, 2.694, 22.196], [6.949, 3.281, 17.726], [5.515, 4.587, 17.095], [7.976, 0.705, 16.655], [1.643, 2.512, 17.807], [3.749, 4.163, 20.805], [7.248, 4.162, 20.814], [7.559, 9.744, 14.242], [2.005, 6.65, 22.578], [1.867, 7.913, 18.485], [0.246, 4.166, 20.817], [7.245, 2.689, 22.2], [8.95, 0.153, 19.029], [5.471, 0.63, 18.586], [8.995, 6.649, 22.585], [3.69, 7.092, 18.394], [3.52, 1.486, 18.368], [4.041, 3.26, 17.676], [9.338, 8.012, 18.091], [2.069, 5.373, 18.956], [2.0, 3.842, 22.626], [7.25, 1.437, 20.614], [5.247, 9.531, 17.005], [3.754, 6.691, 20.62], [0.238, 1.44, 20.619], [10.37, 6.05, 14.066], [5.499, 5.28, 21.102], [0.244, 9.412, 20.82], [7.249, 6.69, 20.623], [7.192, 8.885, 17.457], [3.745, 9.411, 20.813], [8.994, 3.841, 22.634], [8.82, 4.372, 17.297], [2.166, 4.383, 17.143], [3.747, 7.942, 22.206], [0.274, 1.197, 18.542], [0.246, 7.945, 22.213], [8.996, 5.282, 21.11], [2.014, 0.284, 19.046], [5.497, 1.398, 22.566], [7.246, 7.942, 22.21], [3.745, 1.436, 20.614], [3.942, 8.206, 16.728], [7.248, 9.409, 20.815], [5.498, 6.647, 22.579], [9.587, 1.497, 15.451], [0.244, 2.694, 22.204], [9.202, 3.37, 15.627], [5.497, 10.525, 21.097], [0.248, 6.692, 20.628], [8.994, 9.093, 22.638], [1.994, 10.529, 21.102], [5.494, 3.839, 22.626], [7.183, 7.095, 18.54], [2.046, 4.586, 15.099], [7.287, 5.804, 16.955], [8.885, 8.885, 15.373], [1.994, 1.402, 22.57], [8.994, 10.529, 21.103], [7.457, 1.514, 18.438], [1.999, 5.282, 21.104], [5.871, 9.86, 15.148], [8.992, 1.398, 22.577], [8.919, 5.598, 19.028], [5.562, 5.615, 18.921], [0.238, 5.243, 17.147], [6.344, 5.872, 13.167], [2.735, 0.901, 14.961], [2.951, 6.803, 13.181], [10.28, 5.86, 12.526], [3.595, 2.157, 14.574], [5.388, 8.171, 18.802], [5.713, 4.122, 15.135], [3.547, 0.459, 16.605], [2.704, 5.133, 13.656], [8.878, 9.442, 17.075], [8.308, 7.918, 9.832], [1.139, 1.499, 15.098]]}, "run_times": ["melt and quench of 2 cells with the learned potential PET-MAD, 64 runs (157 atoms): 1,964 to 4,456 s each on 4 vCPUs (AMD EPYC, Intel Xeon).", "r²SCAN relaxation, 128 runs (157 atoms): 90 to 927 s each on 16 vCPUs (AMD EPYC, Intel Xeon).", "HSE06 single point, 4 runs (157 atoms): 409 to 701 s each on 16 vCPUs (AMD EPYC)."]}